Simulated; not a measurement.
{"formula": "RbCmTe4", "space_group": "P4/nbm", "property": "effective masses", "method": {"name": "r²SCAN+rVV10 without spin–orbit coupling or phonons, as the bare bands' conductivity masses, averaged over each edge's carriers at 300 K", "program": "The DFT code and BoltzTraP2 26.3.1", "known_error": "We have no test on magnets or on f bands, whose masses depend strongly on the functional."}, "notes": ["A carrier's mass is the harmonic mean over directions.", "The distance to the next band is the least at one k-point, among the states within 0.1 eV of the edge.", "The masses are averaged over magnetic domains.", "The moments are held in their order, which a real crystal may have lost at 300 K. Another order, even of nearly the same energy, can halve or double a heavy mass.", "Values are capped at 50 mₑ. A heavier mass is only rough, and the interpolation's noise can make it far too light.", "In reality an actinide's 5f bands are much changed by spin–orbit coupling and by correlation, which are left out, so the figures for any edge that is made of them are only a rough guide.", "The remaining notes are on the crystal's structure and ground state.", "Nearly all the compounds of Cm from which the hull is built are copies of like elements' compounds, so a missing competing phase is likelier than usual.", "Without spin–orbit coupling, a narrow gap in r²SCAN+rVV10 of a compound of Sb, Te, Hg or Tl can be too wide as well as too narrow.", "r²SCAN+rVV10 can choose the wrong magnetic order, or give one to a crystal that really has none."], "caution": "The crystal's structure or ground state is in some doubt; see the notes after the results.", "structure": {"origin_choice": 2, "cell": {"a": 6.894, "c": 9.008}, "sites": [["Rb", "2a", 0.25, 0.25, 0], ["Cm", "2b", 0.25, 0.25, 0.5], ["Te", "8m", 0.1066, 0.8934, 0.2934]], "relaxed_in": "r²SCAN+rVV10", "starting_structure": "a calculated one, made by putting other elements into a structure from the Materials Project or the Crystallography Open Database, with its cell estimated from like compounds, by learned potentials and a fit to DFT's volumes"}, "values": {"electron_mass_mₑ": 0.78, "electron_masses_by_direction_mₑ": {"in the ab plane": 0.54, "along c": 6.3}, "electron_density_of_states_mass_mₑ": 1.6, "effective_density_of_conduction_states_at_300_K_per_cm3": 5.2e+19, "distance_to_the_next_conduction_band_of_its_spin_eV": 0.0, "hole_mass_mₑ": 0.55, "hole_masses_by_direction_mₑ": {"in the ab plane": 0.37, "along c": "over 50"}, "hole_density_of_states_mass_mₑ": 1.2, "effective_density_of_valence_states_at_300_K_per_cm3": 3.3e+19, "distance_to_the_next_valence_band_of_its_spin_eV": 0.56}, "ground_state": {"method": "r²SCAN+rVV10", "program": "dft", "energy_above_hull_meV_per_atom": 0, "magnetic_order": "antiferromagnetic"}, "notes_on_the_results": {"notes": ["Holes: 0.37 mₑ in the ab plane and 69 along c, with a harmonic mean of 0.55. Their density-of-states mass, with all bands and valleys, is 1.20 mₑ. At the edge's own wavevector, the next band of its spin lies 0.64 eV lower. Among the states within 0.1 eV of the edge, that vertical distance falls to about 0.56 eV.", "The magnetic cell is twice as large as the crystal's primitive cell. That folds the bands, so the next band can be the same one, brought from another wavevector.", "The remaining notes are on the crystal's structure and ground state.", "The ground state's band edges weren't searched for again with spin–orbit coupling, so its gap with that may be too wide."]}, "run_times": {"this_property": ["r²SCAN+rVV10 single point with band energies, 6 runs (24 atoms, 48 k-points, spin-polarised): from 79 s (bands at 20 k-points) to 7.6 min (bands at 320 k-points) on 16 vCPUs (AMD EPYC), summing to 30 min.", "BoltzTraP2, band interpolation and Boltzmann transport (24 atoms, 18 bands, 616 irreducible k-points): 11 s on 4 vCPUs (AMD EPYC).", "Together these used 8.0 vCPU-hours."]}}